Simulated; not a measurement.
{"formula": "PbSb2Te4", "space_group": "R-3m", "property": "one free layer's structure and bands, and the energy to peel it off the crystal", "method": {"name": "r²SCAN+rVV10, with HSE06 for the gap that is marked so", "program": "dft", "known_error": "In our tests its exfoliation energies lay within the wide scatter of measurements for three crystals and 35% under the one measurement for a fourth, the gaps of 11 monolayers were on average a fifth narrower than tunnelling spectra give on a substrate (which itself narrows them), and the ionisation energies of three dichalcogenides were within 0.15 eV of the usual values on a substrate, so that with the narrow gaps their affinities came out 0.4 to 0.6 eV too large, while wide-gap BN's ionisation energy was 1.5 eV too small. Those tests were all without HSE06."}, "notes": ["The layer's other figures leave out spin–orbit coupling.", "The shortest contact between the crystal's layers is Te–Te.", "The layer was relaxed with about 14 Å of vacuum between its images, keeping its symmetry, and wasn't tested for distortions or unstable vibrations. Its cell is converged to about 0.3% by its stress, with any steps made between relaxations in fixed cells.", "The space group and the ground state are the bulk crystal's, as are the sizes of the errors in the later notes, though their warnings about the method hold for the layer too.", "The remaining notes are on the crystal's structure and ground state.", "Without spin–orbit coupling, the gap in r²SCAN+rVV10 of a compound of Pb, Bi or Po can be far wider than the real one, as it is in PbTe and Bi₂Te₃.", "With spin–orbit coupling a gap in r²SCAN+rVV10 is usually too narrow, so it needn't be nearer the real one than the gap without."], "caution": "Some of these results are doubtful; see the notes after them.", "values": {"exfoliation_energy_meV_per_Å2": 19.7, "exfoliation_energy_meV_per_atom": 46, "layer_band_gap_eV": 1.0, "layer_gap_is_direct": false, "layer_least_direct_gap_eV": 1.13, "layer_valence_top_at": "a point 0.3 of the way from Γ to M", "layer_conduction_bottom_at": "Γ", "layer_band_gap_hse06_eV": 1.17, "layer_band_gap_with_spin_orbit_eV": 0.55, "layer_ionisation_energy_eV": 5.23, "layer_electron_affinity_eV": 4.23, "layer_magnetic_order": "none", "layer_thickness_between_outermost_nuclei_Å": 11.2, "layer_strain_when_freed_percent": -0.4, "layer_spacing_in_the_crystal_Å": 14.1, "shortest_contact_between_layers_Å": 3.87}, "structure": {"free_layer": {"layer_group_in_its_standard_setting": "p-3m1", "cell": {"a": 4.344, "b": 4.344, "gamma": 120.0}, "columns": ["element", "x", "y", "height_Å"], "atoms": [["Pb", 0.0, 0.0, 0.0], ["Sb", 0.6667, 0.3333, -3.959], ["Sb", 0.3333, 0.6667, 3.959], ["Te", 0.0, 0.0, -5.599], ["Te", 0.3333, 0.6667, -1.999], ["Te", 0.6667, 0.3333, 1.999], ["Te", 0.0, 0.0, 5.599]], "relaxed_in": "r²SCAN+rVV10"}, "bulk_crystal": {"cell": {"a": 4.363, "c": 42.3}, "sites": [["Pb", "3a", 0, 0, 0], ["Sb", "6c", 0, 0, 0.4265], ["Te", "6c", 0, 0, 0.132], ["Te", "6c", 0, 0, 0.2862]], "relaxed_in": "r²SCAN+rVV10", "starting_structure": "a calculated one from the Materials Project"}}, "ground_state": {"method": "r²SCAN+rVV10", "program": "dft", "energy_above_hull_meV_per_atom": 7, "magnetic_order": "none"}, "notes_on_the_results": {"notes": ["Where the edges lie is less sure than the gap, since other valleys may come close.", "In HSE06, by the DFT code, at the same positions and without spin–orbit coupling, the layer's gap is 1.17 eV, indirect by 0.15 eV. The crystal's gap in HSE06 is 0.61 eV.", "In the DFT code's r²SCAN+rVV10, the layer's gap is 0.55 eV with spin–orbit coupling and 1.00 eV without."]}, "run_times": {"this_property": ["r²SCAN+rVV10 single point, 7 runs (7 atoms): from 7 s (25 k-points, cell with vacuum) to 15 s (147 k-points) on 4 vCPUs (AMD EPYC), summing to 78 s.", "r²SCAN+rVV10 single point (7 atoms, 147 k-points): 9 s on 16 vCPUs (AMD EPYC).", "r²SCAN+rVV10 relaxation in a fixed cell, 3 runs (7 atoms, 49 k-points, cell with vacuum): from 11 s (4 steps) to 13 s (5 steps) on 4 vCPUs (AMD EPYC), summing to 36 s.", "r²SCAN+rVV10 single point with band energies, 6 runs (7 atoms, cell with vacuum): from 14 s (36 k-points, bands at 33 k-points) to 17 s (36 k-points, bands at 44 k-points) on 4 vCPUs (AMD EPYC), summing to 93 s.", "HSE06 single point with band energies, 2 runs (7 atoms, bands at 5 k-points): 23 s (100 k-points) and 27 s (36 k-points, cell with vacuum) on 16 vCPUs (AMD EPYC).", "r²SCAN+rVV10+SOC single point with band energies, 2 runs (7 atoms, 25 k-points, cell with vacuum): 8 s (with a search for the band edges over many further k-points) and 10 s (bands at 12 k-points) on 16 vCPUs (AMD EPYC).", "Together these used 34 vCPU-minutes."]}}